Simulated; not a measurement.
{"formula": "Sr8Pt2Au3", "space_group": "Cmmm", "property": "relaxed structure and formation energy", "method": {"name": "r²SCAN", "program": "our DFT code", "known_error": "On alloys and other crystals with few anions or none in our tests, it missed measured formation enthalpies by 0.05 eV per atom and volumes by 1.5% on average. Its competing phases and elements may have used any of our builds. Put on one zero, their energies agreed within 0.13 meV per atom in nine of ten, but about one magnetic run in fifty ended in another state."}, "notes": ["A learned potential took the relaxation's first steps, and DFT finished it. No distortion of lower symmetry was looked for, except any that an order of spins or orbitals brings, so the crystal may be unstable against one.", "The values with spin–orbit coupling rest on a further run, with no atom moved. All the others leave it out. In our tests on six compounds, our DFT code and VASP differed by 0.01 eV per atom on average in the coupling's effect on the formation energy.", "The hull is built from a list of measured and predicted phases of these elements, in the same method. Most of those were relaxed by a learned potential and then loosely by DFT, which in a few left the potential's cell as it was.", "In our tests the cohesive energies of 22 transition metals missed by 0.4 eV per atom on average, and a compound carries its elements' errors in proportion.", "The states at the Fermi level are averaged over about 0.1 eV.", "A label such as Sr1 counts that element's sites, in the structure's order.", "The formation energy is relative to fcc Sr (ferromagnetic in r²SCAN, unlike the real metal; the moments lower that metal by about 8 meV per Sr atom), fcc Pt and fcc Au.", "Our list of phases has no other structure of this formula, so none was compared."], "values": {"formation_energy_eV_per_atom": -0.671, "energy_above_hull_meV_per_atom": 53, "cohesive_energy_eV_per_atom": 3.44, "band_gap_eV": 0.0, "states_at_fermi_level_per_eV_per_atom": 0.61, "unenhanced_sommerfeld_coefficient_mJ_per_K2_per_mol_of_atoms": 1.43, "density_g_per_cm3": 6.64, "volume_Å3_per_atom": 32.35, "magnetic_order": "none", "formation_energy_with_spin_orbit_eV_per_atom": -0.658, "band_gap_with_spin_orbit_eV": 0.0, "states_at_fermi_level_with_spin_orbit_per_eV_per_atom": 0.54, "dimensions_of_bonding": 3, "is_polar": false, "nearest_neighbours_Å": {"Sr–Pt": 3.19, "Sr–Au": 3.24}, "neighbours": {"Sr1": "2 Pt at 3.19 Å, 2 Au at 3.25 Å and 6 Sr (1 at 3.67, 4 at 3.76 and 1 at 3.86 Å)", "Sr2": "2 Pt at 3.24 Å, 4 Au (2 at 3.24 and 2 at 3.31 Å) and 6 Sr (1 at 3.67, 4 at 3.74 and 1 at 3.78 Å)", "Sr3": "2 Pt at 3.23 Å, 3 Au (2 at 3.26 and 1 at 3.27 Å) and 6 Sr at 3.66 to 3.82 Å", "Pt": "8 Sr (2 at 3.19, 4 at 3.23 and 2 at 3.24 Å) [cube]", "Au1": "8 Sr (4 at 3.24 and 4 at 3.27 Å) [cube]", "Au2": "8 Sr (2 at 3.25, 4 at 3.26 and 2 at 3.31 Å)"}, "shortest_distances_of_other_pairs_Å": {"Pt–Au": 3.77, "Au–Au": 3.78}, "lowest_mixture_of_other_formulas": [{"formula": "Sr7Pt3", "space_group": "Pnma", "share_of_atoms": 0.513, "formation_energy_eV_per_atom": -0.664, "structure_is_from": "the Materials Project"}, {"formula": "SrAu", "space_group": "P2_1/m", "share_of_atoms": 0.256, "formation_energy_eV_per_atom": -0.822, "structure_is_from": "the Materials Project"}, {"formula": "Sr5Au4", "space_group": "Pnma", "share_of_atoms": 0.231, "formation_energy_eV_per_atom": -0.751, "structure_is_by_analogy": true}], "energy_above_that_mixture_meV_per_atom": 53}, "structure": {"cell": {"a": 10.65, "b": 14.974, "c": 5.274}, "sites": [["Sr", "4i", 0, 0.1291, 0], ["Sr", "4i", 0, 0.3739, 0], ["Sr", "8q", 0.2486, 0.3723, 0.5], ["Pt", "4j", 0, 0.2485, 0.5], ["Au", "2c", 0.5, 0, 0.5], ["Au", "4g", 0.2452, 0, 0]], "relaxed_in": "r²SCAN", "before_relaxation": {"source": "a calculated one from the Alexandria database", "space_group": "Cmmm", "cell": {"a": 10.693, "b": 15.078, "c": 5.334}, "sites": [["Sr", "4i", 0, 0.1294, 0], ["Sr", "4i", 0, 0.3735, 0], ["Sr", "8q", 0.2488, 0.3722, 0.5], ["Pt", "4j", 0, 0.2483, 0.5], ["Au", "2c", 0.5, 0, 0.5], ["Au", "4g", 0.2444, 0, 0]]}}, "notes_on_the_results": {"notes": ["No lower state came from starting with parallel spins."]}, "run_times": {"relaxation_and_ground_state": ["The learned potential PET-MAD, first guess at the structure, which DFT may not use (13 atoms): 13 s on 4 vCPUs (AMD EPYC).", "Our DFT code, r²SCAN single point, 2 runs (13 atoms): 29 s (105 k-points, light settings) and 2.5 min (32 k-points, spin-polarised) on 4 vCPUs (Intel Xeon).", "Our DFT code, r²SCAN single point, 3 runs (13 atoms): from 10 s to 15 s (both of those: 105 k-points, spin-polarised, light settings) on 16 vCPUs, summing to 35 s.", "Our DFT code, r²SCAN relaxation (13 atoms, 96 k-points, 5 steps): 11 s on 16 vCPUs (AMD EPYC).", "Our DFT code, r²SCAN single point with band energies (13 atoms, 120 k-points, bands at 116 k-points): 27 s on 16 vCPUs (Intel Xeon).", "Our DFT code, r²SCAN single point with density of states (13 atoms, 54 k-points, 432-point k-mesh for the density of states): 20 s on 16 vCPUs (Intel Xeon).", "Our DFT code, r²SCAN+SOC single point with density of states (13 atoms, 54 k-points, 432-point k-mesh for the density of states): 41 s on 16 vCPUs (Intel Xeon).", "Together these used 48 vCPU-minutes."]}}